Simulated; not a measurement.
{"formula": "Y2RhIrZn", "space_group": "Imm2", "property": "Mössbauer parameters", "of": {"nucleus": "193Ir"}, "method": {"name": "r²SCAN", "program": "dft", "known_error": "These runs use's own PAW data, which differ from the ground state's."}, "notes": ["Spin–orbit coupling is left out, which can move the gradients at and beside Ir. In our tests it moved some heavy elements' by next to nothing, and Bi's in Bi₂Se₃ by over half."], "structure": {"cell": {"a": 4.108, "b": 8.245, "c": 5.858}, "sites": [["Y", "4d", 0, 0.2978, 0], ["Rh", "2a", 0, 0, 0.2608], ["Ir", "2a", 0, 0, 0.7306], ["Zn", "2b", 0, 0.5, 0.4961]], "relaxed_in": "r²SCAN", "starting_structure": "a calculated one from the Open Quantum Materials Database"}, "values": {"sites": {"Ir": {"isomer_shift_mm_per_s": 1.58, "quadrupole_splitting_mm_per_s": -5.72, "Vzz_1e21_V_per_m2": -33.7, "asymmetry": 0.8, "Vzz_axis": "along c (towards a neighbouring Rh)"}}}, "ground_state": {"method": "r²SCAN", "program": "dft", "energy_above_hull_meV_per_atom": 0, "magnetic_order": "none"}, "notes_on_the_results": {"notes": ["The parameters are for atoms at rest. Velocities are for the γ ray of 73 keV. The splitting has the sign of eQVzz, for the ground level's tabulated quadrupole moment Q of +751 mb (Stone, IAEA, INDC(NDS)-0833, 2021).", "By Löwdin's projections in the DFT code, Ir's d orbitals hold 8.28 electrons, and dxy + dx²−y² − (dxz + dyz)/2 − dz² is +0.09, with z along the axis of Vzz. These counts move charge from anions to cations, so they compare only between sites with like neighbours, and to about 0.03 electron. A positive imbalance makes Vzz more positive, but uneven p orbitals, which aren't counted, often outweigh it.", "The isomer shift is against Ir metal, from the density at the nucleus by a straight line that is fitted to the measured shifts of 7 sites. So few sites make the known error itself unsure, and five of them are complex ions, which we calculated in salts of our own choice."]}, "run_times": {"this_property": ["r²SCAN single point with electric field gradients (5 atoms, 4,000 k-points): 1.8 min on 4 vCPUs (Intel Xeon).", "r²SCAN single point with electric field gradients on a coarser k-mesh as a check (5 atoms, 2,048 k-points): 81 s on 4 vCPUs (Intel Xeon).", "r²SCAN single point (5 atoms, 864 k-points): 29 s on 4 vCPUs (AMD EPYC).", "Together these used 15 vCPU-minutes."]}}